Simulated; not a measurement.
{"formula": "Na2SO4", "space_group": "Fddd", "property": "surface energy and band edges", "of": {"face": "(0 1 0)", "termination": "2 O, with Na at 0.24 Å beneath it as cut"}, "method": {"name": "r²SCAN on a slab, with HSE06 for the band edges that are marked so", "program": "dft", "known_error": "In our tests on ten faces, ionisation energies were on average 0.4 eV off in HSE06 and 0.8 in r²SCAN, and up to 1.1 and 1.7 too low (MgO), and seven faces' affinities 0.3 and 0.4 eV off on average, and up to 0.9 and 1.2; the surface energy is untested."}, "notes": ["The band edges are the crystal's own, and leave out the face's states in the gap.", "The cut breaks 22.3 Na–O (2.42 to 2.50 Å) bonds per nm², for the two new faces together.", "The slab is bare and stoichiometric. A learned potential (PET-OMat) chose its cut and starting positions, from which r²SCAN relaxed it, with its middle held. A reconstruction may have been missed.", "The remaining notes are on the crystal's structure and ground state.", "The gap in r²SCAN is typically 20 to 30% too narrow, by our tests."], "values": {"surface_energy_J_per_m2": 0.49, "ionisation_energy_eV": 7.47, "electron_affinity_eV": 1.53, "ionisation_energy_hse06_eV": 8.36, "electron_affinity_hse06_eV": 1.26, "gap_at_face_eV": 5.24, "filled_surface_states_above_valence_top_eV": 0.7, "tensile_surface_stress_averaged_over_directions_N_per_m": 0.3, "outer_atoms_move_out_from_slab_middle_A": {"O": 0.01}}, "structure": {"origin_choice": 2, "cell": {"a": 5.855, "b": 9.73, "c": 12.268}, "sites": [["Na", "16f", 0.125, 0.4401, 0.125], ["S", "8a", 0.125, 0.125, 0.125], ["O", "32h", 0.0213, 0.285, 0.4433]], "relaxed_in": "r²SCAN", "starting_structure": "a measured one from the Crystallography Open Database", "slab": {"atoms": 70, "thickness_A": 24.3, "surface_cell": {"a": 5.86, "b": 6.8, "gamma": 115.5}}}, "ground_state": {"method": "r²SCAN", "program": "dft", "energy_above_hull_meV_per_atom": 0, "magnetic_order": "none"}, "run_times": {"this_property": ["The learned potential PET-OMat, first guess at the structure, which DFT may not use (14 atoms): 14 s on 4 vCPUs (AMD EPYC).", "The learned potential PET-OMat, screening and relaxations of candidate slabs, 3 runs (at most 128 atoms): from 79 s (1 face) to 7.7 min (13 faces) on 16 vCPUs (AMD EPYC), summing to 11 min.", "r²SCAN relaxation in a fixed cell, 6 runs (9 k-points, cell with vacuum): from 10 s (28 atoms, 4 steps) to 23 s (70 atoms, 5 steps) on 16 vCPUs (AMD EPYC), summing to 1.7 min.", "r²SCAN single point, 6 runs (cell with vacuum): from 7 s (42 atoms, 16 k-points) to 23 s (70 atoms, 12 k-points) on 16 vCPUs (AMD EPYC), summing to 85 s.", "r²SCAN single point, 6 runs: from 5 s (14 atoms, 60 k-points) to 79 s (28 atoms, 16 k-points, cell with vacuum) on 4 vCPUs, summing to 2.2 min.", "r²SCAN single point with band energies, 3 runs (cell with vacuum): from 30 s (42 atoms, 16 k-points, bands at 38 k-points) to 59 s (70 atoms, 12 k-points, bands at 29 k-points) on 16 vCPUs (AMD EPYC), summing to 2.3 min.", "r²SCAN single point with band energies, 2 runs (14 atoms, bands at 1 k-point): 6 s (32 k-points) and 15 s (45 k-points) on 4 vCPUs.", "HSE06 single point with band energies (14 atoms, 32 k-points, bands at 2 k-points): 14 s on 16 vCPUs (AMD EPYC).", "HSE06 single point, 3 runs (cell with vacuum): from 24 s (28 atoms, 9 k-points) to 54 s (42 atoms, 6 k-points) on 16 vCPUs (AMD EPYC), summing to 1.8 min.", "Together these used 5.0 vCPU-hours.", "These runs were for 3 cuts of its faces together."]}}